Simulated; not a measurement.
{"series": "Reductive elimination of H–NHtBu from MH3(NHtBu), in the gas", "what_changes": "the central atom, M", "about": "These values are gathered from the members' own records, and the series may have further members that aren't given here. A pair of members is compared in the methods that have both. The methods disagree on it if two put it in opposite orders, each by more than any stated margin, and it's otherwise too close to tell if one is within that margin. Signs are counted likewise. A percentage is null where the mean size is within the margin. Agreement between methods doesn't show that they're right.", "quantities": [{"quantity": "the reaction's enthalpy at 298 K, in kJ/mol", "methods_and_checks": ["Single points, in Gaussian bases, on PBE0-D3(BJ) structures, with shared vibrational and spin–orbit terms. CCSD(T) is in a triple-zeta basis, with MP2's correction to quadruple zeta. A member may never have been made. The check that follows covers only the members that are marked as within it. On 16 measured enthalpies of reductive elimination (of H2, CH4, SiH4 or a halogen, mostly from groups 13 and 14), ωB97M-V is off by a mean of 11 kJ/mol (3.7%), and passes the marks that were set beforehand."], "members": [{"member": "SiH3(NHtBu)", "ωB97M-V": 267.8, "PBE0-D3(BJ)": 279.2, "r²SCAN-D4": 288.4, "ωB97M(2)": 272.2, "CCSD(T)": 269.4}, {"member": "GeH3(NHtBu)", "ωB97M-V": 138.5, "PBE0-D3(BJ)": 150.5, "r²SCAN-D4": 158.7, "ωB97M(2)": 151.1, "CCSD(T)": 147.1}, {"member": "SnH3(NHtBu)", "ωB97M-V": 67.3, "PBE0-D3(BJ)": 69.3, "r²SCAN-D4": 75.0, "ωB97M(2)": 72.4, "CCSD(T)": 66.5}], "agreement": {"margin": 4.0, "all methods": {"on_each_member's_sign": {"agree": 3, "disagree": 0}, "on_each_pair's_order": {"agree": 3, "disagree": 0}}, "PBE0-D3(BJ) against ωB97M-V": {"on_each_member's_sign": {"agree": 3, "disagree": 0}, "on_each_pair's_order": {"agree": 3, "disagree": 0}, "mean_difference": 8.47, "mean_absolute_difference_as_percent_of_the_mean_size": 5.4, "mean_absolute_difference_in_changes_between_members_as_percent_of_their_mean_size": 5.0}, "r²SCAN-D4 against ωB97M-V": {"on_each_member's_sign": {"agree": 3, "disagree": 0}, "on_each_pair's_order": {"agree": 3, "disagree": 0}, "mean_difference": 16.2, "mean_absolute_difference_as_percent_of_the_mean_size": 10.2, "mean_absolute_difference_in_changes_between_members_as_percent_of_their_mean_size": 6.4}, "ωB97M(2) against ωB97M-V": {"on_each_member's_sign": {"agree": 3, "disagree": 0}, "on_each_pair's_order": {"agree": 3, "disagree": 0}, "mean_difference": 7.37, "mean_absolute_difference_as_percent_of_the_mean_size": 4.7, "mean_absolute_difference_in_changes_between_members_as_percent_of_their_mean_size": 4.1}, "CCSD(T) against ωB97M-V": {"on_each_member's_sign": {"agree": 3, "disagree": 0}, "on_each_pair's_order": {"agree": 3, "disagree": 0}, "mean_difference": 3.13, "mean_absolute_difference_as_percent_of_the_mean_size": 2.3, "mean_absolute_difference_in_changes_between_members_as_percent_of_their_mean_size": 4.7}}}, {"quantity": "the saddle point's enthalpy over the separate reactants at 298 K, in kJ/mol", "methods_and_checks": ["Single points, in Gaussian bases, on PBE0-D3(BJ) structures, with shared vibrational and spin–orbit terms. CCSD(T) is in a triple-zeta basis, with MP2's correction to quadruple zeta. A member may never have been made. The check that follows covers only the members that are marked as within it. A check on 9 measured activation energies (of β-hydride elimination from alkyls of B, Al and Ga, and of the decay of SiH4, Si2H6 and GeH4) missed its marks, as only 5 gave a saddle in PBE0. With ωB97M-V added for such saddles, 9 of the same cases give one, and ωB97M-V is off by a mean of 10 kJ/mol (6.3%), and most on Si2H6, whose saddle lies under its products. Its changes between like molecules are 83% off, and too few are clear for a verdict."], "members": [{"member": "SiH3(NHtBu)", "ωB97M-V": 286.4, "PBE0-D3(BJ)": 270.3, "r²SCAN-D4": 266.2, "ωB97M(2)": 289.4, "CCSD(T)": 286.2}, {"member": "GeH3(NHtBu)", "ωB97M-V": 227.2, "PBE0-D3(BJ)": 213.8, "r²SCAN-D4": 205.5, "ωB97M(2)": 229.7, "CCSD(T)": 224.6}, {"member": "SnH3(NHtBu)", "ωB97M-V": 200.1, "PBE0-D3(BJ)": 182.6, "r²SCAN-D4": 172.7, "ωB97M(2)": 198.1, "CCSD(T)": 190.7}], "agreement": {"margin": 4.0, "all methods": {"on_each_member's_sign": {"agree": 3, "disagree": 0}, "on_each_pair's_order": {"agree": 3, "disagree": 0}}, "PBE0-D3(BJ) against ωB97M-V": {"on_each_member's_sign": {"agree": 3, "disagree": 0}, "on_each_pair's_order": {"agree": 3, "disagree": 0}, "mean_difference": -15.7, "mean_absolute_difference_as_percent_of_the_mean_size": 6.6, "mean_absolute_difference_in_changes_between_members_as_percent_of_their_mean_size": 4.8}, "r²SCAN-D4 against ωB97M-V": {"on_each_member's_sign": {"agree": 3, "disagree": 0}, "on_each_pair's_order": {"agree": 3, "disagree": 0}, "mean_difference": -23.1, "mean_absolute_difference_as_percent_of_the_mean_size": 9.7, "mean_absolute_difference_in_changes_between_members_as_percent_of_their_mean_size": 8.3}, "ωB97M(2) against ωB97M-V": {"on_each_member's_sign": {"agree": 3, "disagree": 0}, "on_each_pair's_order": {"agree": 3, "disagree": 0}, "mean_difference": 1.17, "mean_absolute_difference_as_percent_of_the_mean_size": 1.1, "mean_absolute_difference_in_changes_between_members_as_percent_of_their_mean_size": 5.8}, "CCSD(T) against ωB97M-V": {"on_each_member's_sign": {"agree": 3, "disagree": 0}, "on_each_pair's_order": {"agree": 3, "disagree": 0}, "mean_difference": -4.07, "mean_absolute_difference_as_percent_of_the_mean_size": 1.7, "mean_absolute_difference_in_changes_between_members_as_percent_of_their_mean_size": 10.7}}}]}